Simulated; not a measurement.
{"formula": "Pt2PdIn", "space_group": "P4/mmm", "property": "relaxed structure and formation energy", "method": {"name": "r²SCAN", "program": "our DFT code", "known_error": "On alloys and other crystals with few anions or none in our tests, it missed measured formation enthalpies by 0.05 eV per atom and volumes by 1.5% on average. Its competing phases and elements may have used one too. Put on one zero, their energies agreed within 0.13 meV per atom in nine of ten, but about one magnetic run in fifty ended in another state."}, "notes": ["A learned potential took the relaxation's first steps, and DFT finished it. No distortion of lower symmetry was looked for, except any that an order of spins or orbitals brings, so the crystal may be unstable against one.", "The values with spin–orbit coupling rest on a further run, with no atom moved. All the others leave it out. In our tests on six compounds, our DFT code and VASP differed by 0.01 eV per atom on average in the coupling's effect on the formation energy.", "The hull is built from a list of measured and predicted phases of these elements, in the same method. Most of those were relaxed by a learned potential and then loosely by DFT, which in a few left the potential's cell as it was.", "In our tests the cohesive energies of 22 transition metals missed by 0.4 eV per atom on average, and a compound carries its elements' errors in proportion.", "The states at the Fermi level are averaged over about 0.1 eV.", "The formation energy is relative to fcc Pt, fcc Pd (ferromagnetic in r²SCAN, unlike the real metal; the moments lower that metal by about 10 meV per Pd atom) and tetragonal In.", "Our list of phases has no other structure of this formula, so none was compared."], "structure": {"cell": {"a": 3.988, "c": 4.052}, "sites": [["Pt", "2e", 0, 0.5, 0.5], ["Pd", "1a", 0, 0, 0], ["In", "1c", 0.5, 0.5, 0]], "relaxed_in": "r²SCAN", "before_relaxation": {"source": "a calculated one from the Alexandria database", "space_group": "P4/mmm", "cell": {"a": 4.02, "c": 4.088}, "sites": [["Pt", "2e", 0, 0.5, 0.5], ["Pd", "1a", 0, 0, 0], ["In", "1c", 0.5, 0.5, 0]]}}, "values": {"formation_energy_eV_per_atom": -0.451, "energy_above_hull_meV_per_atom": 5, "cohesive_energy_eV_per_atom": 4.92, "band_gap_eV": 0.0, "states_at_fermi_level_per_eV_per_atom": 0.84, "unenhanced_sommerfeld_coefficient_mJ_per_K2_per_mol_of_atoms": 1.99, "density_g_per_cm3": 15.75, "volume_Å3_per_atom": 16.11, "magnetic_order": "none", "formation_energy_with_spin_orbit_eV_per_atom": -0.43, "band_gap_with_spin_orbit_eV": 0.0, "states_at_fermi_level_with_spin_orbit_per_eV_per_atom": 0.78, "dimensions_of_bonding": 3, "is_polar": false, "nearest_neighbours_Å": {"Pd–In": 2.82, "Pt–Pt": 2.82}, "neighbours": {"Pt": "4 Pt at 2.82 Å, 4 Pd at 2.84 Å and 4 In at 2.84 Å [cuboctahedron]", "Pd": "4 In at 2.82 Å and 8 Pt at 2.84 Å [cuboctahedron]", "In": "4 Pd at 2.82 Å and 8 Pt at 2.84 Å [cuboctahedron]"}, "shortest_distances_of_other_pairs_Å": {"Pd–Pd": 3.99, "In–In": 3.99}, "lowest_mixture_of_other_formulas": [{"formula": "Pt3In", "space_group": "Pm-3m", "share_of_atoms": 0.667, "formation_energy_eV_per_atom": -0.433, "structure_is_from": "the Materials Project"}, {"formula": "Pd3In", "space_group": "I4/mmm", "share_of_atoms": 0.333, "formation_energy_eV_per_atom": -0.503, "structure_is_from": "the Materials Project"}], "energy_above_that_mixture_meV_per_atom": 5}, "notes_on_the_results": {"notes": ["The relaxed crystal is itself among the listed phases, one from Alexandria.", "No lower state came from starting with parallel or opposed spins."]}, "run_times": {"relaxation_and_ground_state": ["The learned potential PET-MAD, first guess at the structure, which DFT may not use (4 atoms): 14 s on 4 vCPUs (AMD EPYC).", "Our DFT code, r²SCAN single point, 17 runs: from 5 s (4 atoms, 490 k-points, light settings) to 16 s (8 atoms, 250 k-points, spin-polarised, light settings) on 4 vCPUs (AMD EPYC), summing to 3.0 min.", "Our DFT code, r²SCAN relaxation (4 atoms, 588 k-points, 6 steps): 9 s on 4 vCPUs (AMD EPYC).", "Our DFT code, r²SCAN relaxation (4 atoms, 3,168 k-points, 3 steps): 11 s on 16 vCPUs (AMD EPYC).", "Our DFT code, r²SCAN single point with band energies (4 atoms, 686 k-points, bands at 292 k-points): 18 s on 4 vCPUs (AMD EPYC).", "Our DFT code, r²SCAN single point with density of states (4 atoms, 2,000 k-points): 12 s on 4 vCPUs (AMD EPYC).", "Our DFT code, r²SCAN+SOC single point with density of states (4 atoms, 2,000 k-points): 18 s on 16 vCPUs (AMD EPYC).", "Together these used 23 vCPU-minutes."]}}